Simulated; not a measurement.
{"formula": "NiV(PO4)2", "space_group": "P2_1/m", "property": "lattice thermal conductivity", "of": {"temperature_K": 300}, "method": {"name": "the phonons' Boltzmann equation with three-phonon, four-phonon and isotope scattering but none by spins, and wave-like tunnelling between branches, on forces from r²SCAN+U", "program": "The DFT code, phono3py 4.13 and FourPhonon 1.3, with our own scripts for the force constants", "known_error": "In our test of r²SCAN near 300 K on 44 crystals that are bonded in three dimensions, it lay typically 13% above single crystals' measured values and 50% above polycrystals', and one in ten was off by a factor of 2. None of those was a metal or a magnet, or held hydrogen."}, "notes": ["The conductivity is a mean over directions, for the perfect lattice as it is at 0 K, whether or not that survives to this temperature.", "The force constants were fitted to the forces in 36 randomly displaced supercells, with Born charges found by perturbation theory with PBEsol+U, on the crystal as relaxed in that, with a U of 6.2 eV on Ni and 2.4 eV on V.", "The forces are those of the antiferromagnetic state that was calculated, at 0 K. Heat that the spins carry is left out, and so is their scattering of phonons. That scattering would lower the lattice's part, above all where the spins are disordered. In our test at 300 K, MnF₂, MnO and MnTe, and NiO and Fe₂O₃ with a U, came out at 0.7 to 1.4 times their measured conductivities, but Cr₂O₃ at 3.4 times.", "The strongest bonds set the cubic forces' share, which says little of a loosely held atom.", "The carriers' medians are weighted by the heat that each mode carries, and that of the free path needn't be the product of the other two. These medians follow whichever modes still carry the heat, so more scattering can raise them.", "Branches are counted from the lowest at each wavevector.", "The phonons' mesh has 315 wavevectors, and a listed mode's share of the heat is that of all its equivalent wavevectors together. The modes nearest Γ also stand for the longer waves that the mesh misses, so their shares, and those of the lowest frequencies, depend on the mesh.", "Tunnelling between branches is in the conductivity, and is left out of the shares of the heat and of the medians.", "The crystal is taken as perfectly ordered, and any mixing of its elements on one kind of site, as in a solid solution, would usually lower the conductivity, and greatly if their masses differ widely.", "An element's sites are numbered in the order in which the structure lists them.", "The heat capacity and the diffusivity too are the vibrations' alone.", "Wavevectors q are in the reciprocal axes of the conventional cell.", "The remaining notes are on the crystal's structure and ground state.", "In our tests on oxides, the gap in r²SCAN with a U missed measured ones by 0.5 eV on average, and was about as often too wide as too narrow.", "r²SCAN+U can choose the wrong magnetic order, or give one to a crystal that really has none."], "structure": {"cell": {"a": 4.769, "b": 5.768, "c": 9.713, "beta": 88.18}, "sites": [["Ni", "2e", 0.0543, 0.25, 0.232], ["V", "2e", 0.4678, 0.25, 0.7285], ["P", "2e", 0.5907, 0.25, 0.4069], ["P", "2e", 0.8776, 0.25, 0.9073], ["O", "2e", 0.1918, 0.25, 0.8649], ["O", "2e", 0.2793, 0.25, 0.3969], ["O", "2e", 0.6572, 0.25, 0.5653], ["O", "2e", 0.8391, 0.25, 0.0596], ["O", "4f", 0.2766, 0.5464, 0.1671], ["O", "4f", 0.2586, 0.539, 0.6613]], "relaxed_in": "r²SCAN+U (U = 2.4 eV on Ni and 1 eV on V)", "starting_structure": "a calculated one from the Materials Project"}, "values": {"conductivity_W_per_m_K": 10, "conductivity_by_axis_W_per_m_K": {"a": 12, "b": 9.2, "c": 9.7}, "principal_conductivities_W_per_m_K": [9.0, 9.2, 12], "isotopically_pure_conductivity_W_per_m_K": 10, "conductivity_in_100_nm_grains_W_per_m_K": 6.0, "conductivity_by_axis_within_one_100_nm_grain_W_per_m_K": {"a": 6.7, "b": 5.9, "c": 5.5}, "frequency_below_which_heat_is_carried_in_100_nm_grains_cm-1": {"50%": 95, "90%": 207}, "percent_of_heat_by_the_lowest_three_branches_in_100_nm_grains": 64, "lattice_thermal_diffusivity_mm2_per_s": 4.2, "isochoric_heat_capacity_MJ_per_m3_K": 2.41, "heat_carriers": {"median_free_path_nm": 61, "median_speed_km_per_s": 3.6, "median_lifetime_ps": 16, "percent_of_heat_capacity_that_carries_half_the_heat": 0.89}, "frequency_below_which_heat_is_carried_cm-1": {"50%": 73, "90%": 154}, "percent_of_heat_by_frequency_cm-1": {"0 to 25": 2, "25 to 50": 24, "50 to 75": 26, "75 to 100": 18, "100 to 125": 14, "125 to 150": 6, "150 to 175": 2, "175 to 200": 2, "200 to 225": 1, "225 to 250": 1, "over 250": 4}, "percent_of_heat_by_branch": {"1": 26, "2": 26, "3": 24, "4": 7, "5": 5, "6": 2, "7 to 72": 10}, "modes_that_carry_the_most_heat": [{"branch": 3, "at": "q = (1/9, 0, 0)", "equivalent_wavevectors": 2, "frequency_cm-1": 50, "speed_km_per_s": 6.2, "lifetime_ps": 52, "percent_of_heat": 3.8}, {"branch": 2, "at": "q = (0, 1/7, 0)", "equivalent_wavevectors": 2, "frequency_cm-1": 33, "speed_km_per_s": 3.9, "lifetime_ps": 86, "percent_of_heat": 2.7}, {"branch": 3, "at": "q = (0, 0, 1/5)", "equivalent_wavevectors": 2, "frequency_cm-1": 46, "speed_km_per_s": 5.7, "lifetime_ps": 50, "percent_of_heat": 2.5}, {"branch": 1, "at": "q = (1/9, 0, 0)", "equivalent_wavevectors": 2, "frequency_cm-1": 27, "speed_km_per_s": 3.6, "lifetime_ps": 84, "percent_of_heat": 2.1}, {"branch": 2, "at": "q = (0, 0, 1/5)", "equivalent_wavevectors": 2, "frequency_cm-1": 28, "speed_km_per_s": 4.1, "lifetime_ps": 77, "percent_of_heat": 2.0}, {"branch": 1, "at": "q = (1/9, 1/7, 0)", "equivalent_wavevectors": 4, "frequency_cm-1": 42, "speed_km_per_s": 3.8, "lifetime_ps": 42, "percent_of_heat": 1.9}, {"branch": 1, "at": "q = (0, 0, 1/5)", "equivalent_wavevectors": 2, "frequency_cm-1": 24, "speed_km_per_s": 3.4, "lifetime_ps": 100, "percent_of_heat": 1.9}, {"branch": 2, "at": "q = (1/9, 1/7, 0)", "equivalent_wavevectors": 4, "frequency_cm-1": 48, "speed_km_per_s": 4.1, "lifetime_ps": 33, "percent_of_heat": 1.8}], "heat_capacity_weighted_anharmonic_linewidth_percent_of_frequency": 1.3, "cubic_forces_at_classical_thermal_displacements_percent_of_harmonic": 13, "four_phonon_percent_of_heat_carrying_phonons_scattering": 5, "tunnelling_percent_of_conductivity": 3}, "ground_state": {"method": "r²SCAN+U", "program": "dft", "energy_above_hull_meV_per_atom": 45, "magnetic_order": "antiferromagnetic"}, "notes_on_the_results": {"notes": ["The direction of the lowest principal value lies 26° from the normal to a and b.", "The conductivity would be 5% higher without four-phonon scattering, and unchanged in the relaxation-time approximation.", "Our own correction for the longest sound waves, which phono3py's mesh samples poorly, gives 15% of the conductivity.", "The grains' walls are taken to scatter every phonon. The conductivity in grains includes 0.33 W/(m K) of tunnelling, which was calculated again with the walls' scattering added to the modes' widths. The values by axis within one grain include tunnelling.", "Tunnelling isn't calculated again for the mean values without four-phonon scattering and with one isotope of each element, but is held at 0.32 W/(m K).", "By the fitted force constants, the lowest optical mode at Γ is 79 cm⁻¹, moving the atoms mostly along a, with 44% of its kinetic energy on O (17% on O5 and 13% on O6), 20% on P (12% on P2), 19% on Ni and 17% on V; and the lowest mode of the waves that double the cell, at q = (0, 0, 1/2), is 53 cm⁻¹, moving the atoms mostly along a, with 42% of its kinetic energy on O (12% on O6 and 12% on O5), 21% on P (12% on P1), 20% on Ni and 17% on V. A mode can be low because its atoms are heavy, so these shares needn't show which atom is held most loosely.", "A separate calculation of its harmonic spectrum, by frozen waves, found no imaginary mode at its own wavevectors."]}, "run_times": {"this_property": ["Drawing of randomly displaced supercells: 4 s on 4 vCPUs (AMD EPYC).", "r²SCAN+U single point, 40 runs (spin-polarised): from 82 s (192 atoms, 4 k-points) to 23 min (240 atoms, 9 k-points) on 16 vCPUs, summing to 2.8 h.", "PBEsol+U single point, 3 runs (48 atoms, spin-polarised): from 9 s (16 k-points) to 20 s (72 k-points) on 16 vCPUs (AMD EPYC), summing to 39 s.", "PBEsol+U search for the lowest filling of the orbitals (48 atoms, 8 k-points, spin-polarised, light settings): 3.2 min on 4 vCPUs (AMD EPYC).", "PBEsol+U relaxation (48 atoms, 16 k-points, spin-polarised, 7 steps): 28 s on 16 vCPUs (Intel Xeon).", "PBEsol+U single point with band energies, 3 runs (48 atoms, 72 k-points, spin-polarised): from 23 s (bands at 15 k-points) to 51 s (bands at 68 k-points) on 16 vCPUs (AMD EPYC), summing to 1.7 min.", "PBEsol+U DFPT permittivity and Born charges with their ground state (48 atoms, 48 k-points, further k-points of its own for the field's response, spin-polarised): 3.0 min on 16 vCPUs (AMD EPYC).", "phono3py and FourPhonon, phonon Boltzmann transport with three-phonon scattering and randomly sampled four-phonon processes, after a fit of force constants to given forces (24 atoms, 315 three-phonon q-points): 8.6 min on 16 vCPUs (AMD EPYC).", "Together these used 49 vCPU-hours."]}}